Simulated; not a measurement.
{"formula": "CrSiAsO", "space_group": "P4/nmm", "property": "phonon spectrum", "method": {"name": "harmonic phonons by finite displacements in r²SCAN", "program": "Our DFT code for the forces and phonopy 4.13 for the interpolation, with our own scripts for the force constants and sums", "known_error": "In our tests of r²SCAN, 11 of 136 crystals with a measured structure had an imaginary mode, and in 7 crystals whose lowest mode was at 20i to 73i cm⁻¹, VASP's lay within 9 cm⁻¹ of it."}, "notes": ["Its magnetic state has less symmetry than its space group, as has any distortion that comes with it, which can split modes, and where it makes two kinds of one named point, the softer is listed.", "The electrons are smeared by 0.15 eV, which weakens any anomaly that comes from the Fermi surface.", "The zone's boundary is listed only where a wave doubles the cell.", "The k-points can move a metal's low modes far: in our tests a denser mesh raised one by half in one metal, and made a large imaginary one real in another.", "A negative frequency is an imaginary one.", "Wavevectors q are in the reciprocal axes of the conventional cell.", "The remaining notes are on the crystal's structure and ground state.", "r²SCAN can give a metal moments that are too large, or that the real one lacks, and can choose the wrong order."], "caution": "Some of these results are doubtful; see the notes after them.", "values": {"has_imaginary_modes": true, "most_imaginary_frequency_cm-1": -46, "most_imaginary_at": "q = (1/3, 1/3, 0)", "highest_frequency_cm-1": 594, "optical_frequencies_at_gamma_cm-1": [34, 34, 90, 100, 122, 125, 215, 218, 226, 231, 246, 251, 257, 276, 290, 304, 320, 413, 484, 487, 491], "frequencies_at_zone_boundary_cm-1": {"M": [13, 15, 22, 85, 132, 152, 156, 157, 184, 188, 192, 195, 226, 231, 274, 279, 320, 354, 365, 394, 452, 479, 578, 594], "A": [18, 22, 26, 88, 134, 147, 155, 155, 186, 188, 193, 195, 226, 231, 273, 279, 321, 354, 366, 394, 452, 479, 577, 594], "Z": [20, 22, 25, 28, 53, 66, 101, 123, 126, 199, 215, 226, 231, 251, 251, 258, 273, 292, 304, 334, 413, 484, 487, 491], "R": [50, 50, 67, 67, 109, 109, 146, 146, 191, 191, 240, 240, 250, 250, 254, 254, 295, 295, 327, 327, 459, 459, 554, 554], "X": [57, 57, 68, 68, 103, 103, 144, 144, 191, 191, 238, 238, 250, 250, 256, 256, 295, 295, 327, 327, 459, 459, 554, 554]}, "dispersion_cm-1": {"(ζ, 0, 0)": {"ζ = 0": [0, 0, 0, 34, 34, 90, 100, 122, 125, 215, 218, 226, 231, 246, 251, 257, 276, 290, 304, 320, 413, 484, 487, 491], "ζ = 1/8*": [-18, 19, 46, 61, 87, 94, 112, 119, 126, 200, 223, 230, 243, 247, 249, 258, 279, 285, 307, 320, 423, 484, 493, 496], "ζ = 1/4*": [-26, 27, 71, 87, 107, 108, 110, 129, 179, 188, 228, 236, 239, 246, 253, 262, 273, 297, 316, 323, 439, 477, 514, 518], "ζ = 3/8*": [21, 45, 75, 88, 95, 110, 134, 154, 160, 217, 232, 245, 247, 253, 253, 254, 264, 316, 316, 328, 450, 468, 541, 543], "ζ = 1/2": [57, 57, 68, 68, 103, 103, 144, 144, 191, 191, 238, 238, 250, 250, 256, 256, 295, 295, 327, 327, 459, 459, 554, 554]}, "(ζ, ζ, 0)": {"ζ = 0": [0, 0, 0, 34, 34, 90, 100, 122, 125, 215, 218, 226, 231, 246, 251, 257, 276, 290, 304, 320, 413, 484, 487, 491], "ζ = 1/8*": [-29, 36, 59, 86, 93, 106, 117, 127, 156, 187, 214, 232, 243, 251, 258, 268, 279, 280, 296, 320, 419, 484, 503, 503], "ζ = 1/4*": [-44, 49, 92, 92, 96, 128, 135, 160, 164, 195, 223, 232, 253, 271, 272, 274, 281, 283, 315, 328, 432, 483, 534, 542], "ζ = 7/24*": [-44, 48, 85, 96, 99, 135, 139, 155, 181, 191, 217, 225, 241, 261, 276, 282, 284, 314, 329, 334, 437, 482, 545, 556], "ζ = 3/8*": [-38, 36, 62, 93, 114, 146, 147, 154, 187, 192, 209, 216, 219, 241, 276, 281, 306, 346, 351, 365, 446, 480, 565, 579], "ζ = 1/2": [13, 15, 22, 85, 132, 152, 156, 157, 184, 188, 192, 195, 226, 231, 274, 279, 320, 354, 365, 394, 452, 479, 578, 594]}, "(0, 0, ζ)": {"ζ = 0": [0, 0, 0, 34, 34, 90, 100, 122, 125, 215, 218, 226, 231, 246, 251, 257, 276, 290, 304, 320, 413, 484, 487, 491], "ζ = 1/8*": [6, 6, 15, 33, 34, 88, 100, 122, 125, 215, 215, 226, 231, 246, 251, 257, 275, 290, 304, 322, 413, 484, 487, 491], "ζ = 1/4*": [13, 13, 29, 31, 32, 82, 101, 123, 126, 208, 215, 226, 231, 248, 251, 258, 274, 291, 304, 327, 413, 484, 487, 491], "ζ = 3/8*": [18, 18, 28, 30, 44, 73, 101, 123, 126, 201, 215, 226, 231, 250, 251, 258, 273, 291, 304, 332, 413, 484, 487, 491], "ζ = 1/2": [20, 22, 25, 28, 53, 66, 101, 123, 126, 199, 215, 226, 231, 251, 251, 258, 273, 292, 304, 334, 413, 484, 487, 491]}}, "density_of_states": {"bin_width_cm-1": 40, "percent_of_modes": [4, 7, 10, 10, 5, 14, 15, 7, 7, 1, 1, 5, 4, 4, 2], "percent_imaginary": 2.5}, "mean_frequency_cm-1": null, "zero_point_energy_meV_per_atom": null, "vibrational_entropy_J_per_K_mol_atoms": null, "isochoric_heat_capacity_J_per_K_mol_atoms": null}, "structure": {"origin_choice": 2, "cell": {"a": 4.073, "c": 8.624}, "sites": [["Cr", "2c", 0.25, 0.25, 0.5116], ["Si", "2a", 0.75, 0.25, 0], ["As", "2c", 0.25, 0.25, 0.841], ["O", "2b", 0.75, 0.25, 0.5]], "relaxed_in": "r²SCAN", "starting_structure": "a calculated one from the Open Quantum Materials Database"}, "ground_state": {"method": "r²SCAN", "program": "our DFT code", "energy_above_hull_meV_per_atom": 684, "magnetic_order": "antiferromagnetic"}, "notes_on_the_results": {"notes": ["The force constants are from frozen waves at 6 distinct wavevectors, on a superlattice that is at least 8 Å across. The softest waves were calculated again with more k-points. One more wave was calculated, where the interpolation was imaginary.", "There are imaginary modes at 1 of the 7 wavevectors that were calculated. The lowest calculated mode is 46i cm⁻¹ at q = (1/3, 1/3, 0). It has 71% of its kinetic energy on As and 29% on Si, and moves the atoms mostly perpendicular to c. So in r²SCAN the crystal would distort at 0 K, but that functional can invent such a mode in a magnetic metal. In our test it gave a stable ferromagnet (hcp Co) a mode of about 250i cm⁻¹ in two codes, where PBEsol has a real one at 266 cm⁻¹.", "The sums over the modes don't count as values, since they need every mode to be real. With every imaginary mode, which is 2.5% of all, taken as a real one of the same size, the sums over the zone give a mean frequency of 243 cm⁻¹, a zero-point energy of 45.1 meV per atom, and at 298 K an entropy of 29.1 and a heat capacity of 21.7 J/(K·mol of atoms). The lowest gap in the spectrum runs from 394 to 413 cm⁻¹.", "The forces are those of its calculated antiferromagnetic order at 0 K.", "The dispersion's lines are in the reciprocal axes of the conventional cell, and run from Γ up to the wave that doubles the primitive cell. A point with * is interpolated, which is least sure for the lowest branches, and can make a real mode imaginary. On a superlattice under 10 Å across, a low mode with * can be off by half or more, as one was in our test of HfVGe. The moments make some equivalent directions unlike. Each line is only one of those, and its indices don't say which. Here the interpolation may well make the lowest modes too soft.", "The remaining notes are on the crystal's structure and ground state.", "Another structure of this formula, one from OQMD in space group Pmc2_1, lies 260 meV per atom below the crystal.", "In its magnetic order, a distortion strains the crystal by up to 1.5%, which is averaged out in the structure that is given."]}, "run_times": {"this_property": ["Our DFT code, r²SCAN single point, 56 runs (spin-polarised): from 21 s (16 atoms, 288 k-points) to 4.4 min (32 atoms, 384 k-points) on 16 vCPUs (AMD EPYC), summing to 1.7 h.", "phonopy, phonon spectrum and thermal properties from given force constants (8 atoms): 1 s on 4 vCPUs (AMD EPYC).", "phonopy, phonon density of states from given force constants (8 atoms): 2 s on 4 vCPUs (AMD EPYC).", "phonopy, phonon dispersion from given force constants (8 atoms): 2 s on 4 vCPUs (AMD EPYC).", "Together these used 28 vCPU-hours."]}}